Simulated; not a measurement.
{"formula": "Sn2SbTe4", "space_group": "Cmmm", "property": "Bader charges", "method": {"name": "r²SCAN+rVV10, with Bader's analysis of the density", "program": "our DFT code", "known_error": "In our tests on over 100 crystals, our DFT code's and VASP's mean charges of an element differed by 0.01 e in the median, and by about 0.3 e at most, in perchlorates, where our DFT code's match a calculation with all the electrons."}, "notes": ["Sites are numbered by element in the order of the structure's list, and are given only where an element's atoms differ by 0.05 e or more.", "A Bader charge is not an oxidation state: in a salt it's usually smaller, and in an alloy it also counts how the atoms share the space.", "Our own script averages the atoms' charges, and gives any maximum of the density on a bond between two like atoms of a non-metal or metalloid to those atoms.", "Electrons between the atoms, as in an electride, count as an atom's unless the density has a maximum there.", "The values leave out spin–orbit coupling."], "values": {"mean_charges_e": {"Sn": 0.7, "Sb": 0.65, "Te": -0.51}, "charges_of_unlike_sites_e": {"Te1": -0.48, "Te2": -0.55}, "mean_basin_volumes_Å3": {"Sn": 24.0, "Sb": 25.4, "Te": 39.4}}, "structure": {"cell": {"a": 8.859, "b": 12.133, "c": 4.299}, "sites": [["Sn", "4e", 0.25, 0.25, 0], ["Sb", "2c", 0.5, 0, 0.5], ["Te", "4g", 0.249, 0, 0], ["Te", "4j", 0, 0.2445, 0.5]], "relaxed_in": "r²SCAN+rVV10", "starting_structure": "a calculated one from the Alexandria database"}, "ground_state": {"method": "r²SCAN+rVV10", "program": "our DFT code", "energy_above_hull_meV_per_atom": 34, "magnetic_order": "none"}, "run_times": {"this_property": ["Our DFT code, r²SCAN+rVV10 single point with Bader charges (7 atoms, 384 k-points): 36 s on 4 vCPUs (AMD EPYC)."]}}